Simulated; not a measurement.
{"formula": "La3Au8Sn3", "space_group": "C2/m", "property": "Bader charges", "method": {"name": "r²SCAN, with Bader's analysis of the density", "program": "our DFT code", "known_error": "In our tests on over 100 crystals, our DFT code's and VASP's mean charges of an element differed by 0.01 e in the median, and by about 0.3 e at most, in perchlorates, where our DFT code's match a calculation with all the electrons."}, "notes": ["Sites are numbered by element in the order of the structure's list, and are given only where an element's atoms differ by 0.05 e or more.", "A Bader charge is not an oxidation state: in a salt it's usually smaller, and in an alloy it also counts how the atoms share the space.", "Our own script averages the atoms' charges, and gives any maximum of the density on a bond between two like atoms of a non-metal or metalloid to those atoms.", "Electrons between the atoms, as in an electride, count as an atom's unless the density has a maximum there.", "The values leave out spin–orbit coupling."], "values": {"mean_charges_e": {"La": 1.68, "Au": -0.76, "Sn": 0.35}, "charges_of_unlike_sites_e": {"La1": 1.71, "La2": 1.66, "Au1": -0.68, "Au2": -0.97, "Au3": -0.77, "Au4": -0.62, "Sn1": 0.55, "Sn2": 0.25}, "mean_basin_volumes_Å3": {"La": 22.1, "Au": 24.0, "Sn": 21.0}}, "structure": {"cell": {"a": 16.814, "b": 4.781, "c": 9.496, "beta": 122.72}, "sites": [["La", "2a", 0, 0, 0], ["La", "4i", 0.3005, 0, 0.2813], ["Au", "4i", 0.1345, 0, 0.8558], ["Au", "4i", 0.1426, 0, 0.4265], ["Au", "4i", 0.3497, 0, 0.984], ["Au", "4i", 0.4966, 0, 0.6771], ["Sn", "2c", 0, 0, 0.5], ["Sn", "4i", 0.3347, 0, 0.6904]], "relaxed_in": "r²SCAN", "starting_structure": "a calculated one from the Alexandria database"}, "ground_state": {"method": "r²SCAN", "program": "our DFT code", "energy_above_hull_meV_per_atom": 11, "magnetic_order": "none"}, "run_times": {"this_property": ["Our DFT code, r²SCAN single point with Bader charges (14 atoms, 288 k-points): 20 s on 16 vCPUs (AMD EPYC)."]}}